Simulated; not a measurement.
{"formula": "Cs4PbBr6", "space_group": "R-3c", "property": "the optical frequencies, with the atoms that move in each", "method": {"name": "lattice dynamics at Γ, starting from the crystal as relaxed in vdW-DF3-opt2", "program": "VASP 6.6.1", "run_in": "vdW-DF3-opt2", "as_run": ["VASP calculated the vibrations at Γ from displacements in vdW-DF3-opt2, for the relaxed crystal."], "in_general": "The harmonic frequencies at the zone centre of the primitive cell are calculated in the ground state's own method and magnetic order, for a metal or an insulator. They leave out the longitudinal shift, anharmonicity and the rest of the zone, so they can't show that a crystal is stable. Against 15 or more crystals' measurements, r²SCAN's and HSE06's highest frequency was typically 2 or 3% off, more if soft. Our DFT code gives the force constants, or VASP the forces on displaced atoms, from which our own scripts take them. The scripts impose the crystal's symmetry and the acoustic sum rule, and find the modes."}, "notes": ["VASP calculated the vibrations at Γ from displacements in vdW-DF3-opt2, for the relaxed crystal."], "caution": "Some of these results are doubtful; see the notes after them.", "structure": {"cell": {"a": 13.556, "c": 17.182}, "sites": [["Cs", "6a", 0, 0, 0.25], ["Cs", "18e", 0.3782, 0, 0.25], ["Pb", "6b", 0, 0, 0], ["Br", "36f", 0.0308, 0.1962, 0.3972]], "relaxed_in": "vdW-DF3-opt2", "starting_structure": "a measured one from the Crystallography Open Database"}, "values": {"lowest_optical_vibration_at_Γ_in_cm⁻¹": 19, "highest_vibration_at_Γ_without_the_longitudinal_shift_in_cm⁻¹": 122}, "notes_on_the_results": {"notes": ["Optical vibrations at Γ in cm⁻¹, each with the element that has the largest share of its kinetic energy: 19 (×2, 66% Cs), 36 (×2, 43% Br), 37 (39% Pb), 37 (×2, 64% Cs), 38 (79% Cs), 41 (67% Cs), 42 (×2, 70% Cs), 42 (53% Cs), 45 (×2, 77% Cs), 47 (59% Cs), 47 (55% Br), 50 (×2, 84% Cs), 51 (×2, 60% Cs), 51 (67% Br), 56 (57% Cs), 58 (×2, 56% Cs), 58 (66% Br), 60 (×2, 86% Cs), 64 (81% Br), 66 (×2, 84% Br), 66 (×2, 90% Br), 67 (59% Cs), 70 (63% Br), 73 (×2, 55% Br), 74 (×2, 65% Br), 75 (86% Cs), 76 (×2, 87% Br), 78 (×2, 95% Br), 85 (×2, 67% Br), 86 (×2, 72% Br), 87 (98% Br), 88 (95% Br), 88 (58% Br), 91 (×2, 50% Br), 97 (53% Cs), 100 (43% Cs), 100 (57% Br), 104 (×2, 99% Br), 107 (×2, 60% Br), 109 (×2, 98% Br), 120 (99% Br), 122 (100% Br). In a polar crystal these are the transverse frequencies.", "The lowest frequency is too near zero to tell whether the crystal would distort, since for such a vibration a real one under 20 cm⁻¹ can't be told from an imaginary one.", "Each element's frequency in cm⁻¹, if one of its atoms moved in every primitive cell, all in step, with the other atoms held, as a root mean square over sites and directions: Cs 57, Pb 71 and Br 79. The root mean square of all the frequencies at Γ, with the three acoustic ones as zero, is 71 cm⁻¹."], "on_the_method": {"caveats": ["The lowest frequency is too near zero to tell whether the crystal would distort, since for such a vibration a real one under 20 cm⁻¹ can't be told from an imaginary one."]}}, "run_times": {"this_calculation": ["VASP, vdW-DF3-opt2 forces in one displaced cell for Γ phonons, 11 runs (22 atoms, 3×3×3 k-mesh): 5.8 to 13 min each on 16 vCPUs, summing to 1.7 h."]}}